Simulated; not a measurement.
{"material": "amorphous La₀.₈Nb₀.₂O₁.₇ on monolayer WS₂", "family": "amorphous insulators on monolayer channels", "design": {"channel": "WS2", "host": "La", "guest": "Nb", "share": 0.2, "nitrogen": 0}, "what": "one periodic stack of amorphous La₀.₈Nb₀.₂O₁.₇ and monolayer WS₂, with two interfaces", "formula": "La32Nb8W12H8O72S24", "method": "A stack is periodic, with one perfect trigonal prismatic sheet of 12 formula units between the two faces of a film of the insulator. The film was melted and quenched alone by the learned potential PET-MAD, with every mass set to 25 u, and four hydrogens on each face, which extra anions balance (two H₂O in an oxide). Restraints kept it within 21 Å, the anions apart, and each hydrogen on an anion near its face. That potential, with D3's dispersion, laid the sheet on the film and set the stack's height. Then r²SCAN+rVV10 relaxed its atoms for up to about eight steps at Γ, and r²SCAN at one other k-point lined up the sheet and the film's middle by the potentials at their atoms. The insulator's edges are medians over 6 cells of the glass alone, which PET-MAD quenched and r²SCAN relaxed. They are from PBE0 with 1/ε∞ of exact exchange, in one snapshot of PET-MAD's zero-point and 300 K vibrations. The sheet is cut from the 2H crystal, as r²SCAN+rVV10 relaxes that. Its edges are the free sheet's in HSE06, each moved as spin–orbit coupling moves r²SCAN's. The code is our DFT code, but for the crystal, the spin–orbit shifts and the glass's ε∞, which are VASP's.", "check_against_measurements": {"summary": "This method failed its check, against 20 barriers for holes by photoemission on MoS₂ and WS₂ of one or more layers. A change of insulator was 1.31 eV off (root mean square), where 0.5 was allowed and predicting no change gives 1.28. The values were 1.0 eV off, and the worst, one each of TiO₂ and ZnO, 2.5 eV. Three changes of channel on silica were 0.95 eV off, against 0.57. Six conduction edges by internal photoemission were from 0.4 eV too low to 1.4 eV too high. These figures are from before hydrogen was tethered to the anions in the melt. The channel's gap, which the barrier for electrons subtracts, is unchecked, as are the density, the permittivity and the bonds.", "properties": {}}, "caveats": ["The barriers rest on the dipoles of the film's faces, which the potential and the assumed amount of hydrogen set, and the standard errors leave that out. The potential feels no long-range field, and nothing keeps a film unpolarised. So a stack's barriers are for the film's middle, between faces whose own can differ by 2 eV. An insulator that is grown on a sheet may meet it quite differently, and its screening of the sheet's gap isn't included.", "A stack has a gap if r²SCAN gives it over 0.3 eV at its one k-point. The others are averaged in, and the mean is unsound if they are the majority.", "By our own rule, a cell is partly crystallised if its cations' strongest Bragg peak is over half a perfect crystal's. Glassy ones have 0.15 to 0.4 of it, and some lie between.", "The hybrid's gaps of these glasses can miss those of real films by about 2 eV either way. Silica's is 9.9 eV against a measured 8.9 (Afanas'ev and Stesmans, 2000).", "The quick quench leaves defects in some films, such as molecules of water, or silicon with under four anions."], "this_stack": {"electron_barrier_ev": 2.886, "hole_barrier_ev": 0.452, "r2scan_gap_at_one_k_point_ev": 1.451}, "mean_of_all_stacks": {"electron_barrier_ev": 3.035, "hole_barrier_ev": 0.305, "percent_with_a_gap": 100.0}, "partly_crystallised": false, "strongest_bragg_peak_of_the_cations": 0.39, "closest_pair_across_without_hydrogen": {"atoms": "S–O", "angstrom": 2.93}, "hydrogens_on_no_anion": 0, "oxygens_with_two_or_more_hydrogens": 0, "quench_ps": 15.3, "structure_from_learned_potential": {"lattice_angstrom": [[10.97, 0.0, 0.0], [-5.485, 9.5, 0.0], [0.0, 0.0, 25.554]], "sites_fractional": [["W", 0.1454, 0.6672, 0.0548], ["S", 0.8143, 0.3351, 0.9933], ["S", 0.8094, 0.3341, 0.1134], ["W", 0.3144, 0.0017, 0.054], ["S", 0.9811, 0.6682, 0.9928], ["S", 0.9778, 0.6681, 0.1151], ["W", 0.1473, 0.1684, 0.0553], ["S", 0.8122, 0.8343, 0.9932], ["S", 0.8133, 0.8342, 0.1158], ["W", 0.3139, 0.5004, 0.0555], ["S", 0.9802, 0.1672, 0.9945], ["S", 0.9792, 0.1671, 0.1164], ["W", 0.4796, 0.8339, 0.0546], ["S", 0.1463, 0.5, 0.9952], ["S", 0.1458, 0.4999, 0.1159], ["W", 0.4802, 0.3342, 0.0548], ["S", 0.147, 0.0022, 0.9935], ["S", 0.1465, 0.9984, 0.1147], ["W", 0.6462, 0.6675, 0.0548], ["S", 0.3134, 0.3339, 0.9944], ["S", 0.3141, 0.3341, 0.1167], ["W", 0.8127, 0.0002, 0.0549], ["S", 0.4787, 0.6667, 0.9937], ["S", 0.4797, 0.6688, 0.1165], ["W", 0.6445, 0.1667, 0.0532], ["S", 0.3121, 0.833, 0.9935], ["S", 0.3126, 0.8346, 0.1152], ["W", 0.8125, 0.5024, 0.0537], ["S", 0.4791, 0.1684, 0.9921], ["S", 0.4801, 0.1668, 0.1153], ["W", 0.9784, 0.8337, 0.0538], ["S", 0.6454, 0.5012, 0.993], ["S", 0.6474, 0.5014, 0.116], ["W", 0.9792, 0.3333, 0.0552], ["S", 0.6463, 0.9998, 0.9932], ["S", 0.6458, 0.0023, 0.1153], ["O", 0.9148, 0.3232, 0.215], ["La", 0.1797, 0.2003, 0.8322], ["Nb", 0.5204, 0.9914, 0.4879], ["O", 0.7892, 0.418, 0.5321], ["O", 0.2725, 0.576, 0.3712], ["O", 0.6753, 0.2685, 0.6318], ["O", 0.4748, 0.8599, 0.3206], ["O", 0.9342, 0.2726, 0.6789], ["O", 0.1148, 0.6464, 0.2178], ["O", 0.7391, 0.6104, 0.7586], ["O", 0.0986, 0.6982, 0.4098], ["La", 0.3941, 0.2842, 0.2845], ["O", 0.9674, 0.3607, 0.7833], ["La", 0.3248, 0.681, 0.2672], ["O", 0.7202, 0.9616, 0.6633], ["O", 0.3477, 0.9798, 0.4682], ["O", 0.9311, 0.7286, 0.2773], ["La", 0.1545, 0.8814, 0.2452], ["La", 0.6616, 0.3256, 0.4009], ["O", 0.1124, 0.967, 0.3905], ["O", 0.5372, 0.4148, 0.3525], ["O", 0.458, 0.9873, 0.873], ["O", 0.8597, 0.5055, 0.3526], ["La", 0.1081, 0.536, 0.6261], ["O", 0.899, 0.5477, 0.6651], ["La", 0.6306, 0.5106, 0.5311], ["O", 0.6528, 0.9688, 0.7741], ["O", 0.9585, 0.9164, 0.6778], ["Nb", 0.0864, 0.5389, 0.3694], ["O", 0.8198, 0.8733, 0.5682], ["O", 0.1919, 0.248, 0.4393], ["O", 0.433, 0.9866, 0.695], ["Nb", 0.8785, 0.739, 0.8421], ["O", 0.1586, 0.3468, 0.8956], ["O", 0.2551, 0.3957, 0.7727], ["O", 0.5046, 0.13, 0.5489], ["O", 0.3513, 0.7166, 0.6341], ["O", 0.2849, 0.0671, 0.8128], ["O", 0.1426, 0.7945, 0.6738], ["La", 0.6507, 0.9621, 0.8625], ["O", 0.9354, 0.0446, 0.3287], ["Nb", 0.5383, 0.0661, 0.277], ["O", 0.8274, 0.1728, 0.5629], ["O", 0.5316, 0.8847, 0.4335], ["Nb", 0.2991, 0.2645, 0.6295], ["O", 0.4076, 0.9254, 0.2304], ["O", 0.1647, 0.1179, 0.2297], ["O", 0.5483, 0.6371, 0.4893], ["O", 0.0055, 0.8557, 0.8901], ["La", 0.9542, 0.3687, 0.8747], ["O", 0.4141, 0.3464, 0.5709], ["O", 0.73, 0.2094, 0.8701], ["O", 0.4289, 0.7105, 0.8247], ["La", 0.3023, 0.1711, 0.5021], ["La", 0.9895, 0.5984, 0.7511], ["O", 0.4316, 0.3582, 0.8484], ["O", 0.9948, 0.4165, 0.425], ["O", 0.4056, 0.2984, 0.6878], ["La", 0.5816, 0.7563, 0.6192], ["O", 0.6862, 0.7466, 0.3842], ["O", 0.6365, 0.2917, 0.7559], ["La", 0.2279, 0.8568, 0.8646], ["O", 0.1575, 0.5396, 0.7146], ["La", 0.6988, 0.9651, 0.3598], ["La", 0.9429, 0.0883, 0.624], ["O", 0.9102, 0.0599, 0.43], ["La", 0.1997, 0.9806, 0.7266], ["La", 0.7851, 0.8636, 0.7407], ["O", 0.7131, 0.0761, 0.2751], ["La", 0.338, 0.9138, 0.6116], ["O", 0.53, 0.8976, 0.5463], ["O", 0.2234, 0.07, 0.6255], ["O", 0.1181, 0.7456, 0.5665], ["O", 0.8385, 0.6794, 0.4717], ["O", 0.5714, 0.1169, 0.3572], ["O", 0.0845, 0.47, 0.5381], ["O", 0.0395, 0.1446, 0.7495], ["La", 0.945, 0.7577, 0.6194], ["O", 0.2063, 0.7849, 0.779], ["La", 0.6566, 0.4548, 0.6896], ["O", 0.683, 0.164, 0.4734], ["La", 0.0154, 0.2681, 0.4947], ["La", 0.8769, 0.4928, 0.2605], ["Nb", 0.0769, 0.1135, 0.3846], ["O", 0.5065, 0.353, 0.4603], ["O", 0.983, 0.8356, 0.7833], ["La", 0.7603, 0.8451, 0.4829], ["O", 0.2941, 0.4359, 0.2437], ["La", 0.5027, 0.5472, 0.7972], ["O", 0.194, 0.2508, 0.3336], ["La", 0.4633, 0.5342, 0.4087], ["La", 0.3813, 0.7654, 0.7325], ["O", 0.0356, 0.4329, 0.3053], ["La", 0.3182, 0.9008, 0.3772], ["La", 0.6893, 0.1417, 0.713], ["O", 0.5489, 0.6875, 0.7123], ["O", 0.7164, 0.7597, 0.842], ["O", 0.9236, 0.1055, 0.8651], ["O", 0.5903, 0.252, 0.2564], ["La", 0.5353, 0.2194, 0.8382], ["Nb", 0.7027, 0.2407, 0.5638], ["O", 0.8948, 0.5761, 0.8445], ["O", 0.1778, 0.3281, 0.6502], ["O", 0.174, 0.6167, 0.8801], ["La", 0.0244, 0.2276, 0.2649], ["O", 0.3328, 0.0472, 0.3036], ["Nb", 0.0799, 0.3328, 0.734], ["O", 0.681, 0.6034, 0.6166], ["O", 0.1764, 0.728, 0.3137], ["O", 0.1222, 0.1789, 0.5491], ["La", 0.0162, 0.6132, 0.4943], ["La", 0.8935, 0.7314, 0.367], ["H", 0.8394, 0.258, 0.1928], ["H", 0.1111, 0.6166, 0.182], ["H", 0.305, 0.4318, 0.2063], ["H", 0.1742, 0.1321, 0.1922], ["H", 0.2508, 0.4222, 0.9045], ["H", 0.9416, 0.0777, 0.8988], ["H", 0.337, 0.6651, 0.8422], ["H", 0.2183, 0.6038, 0.9104]]}, "structure_after_r2scan": {"lattice_angstrom": [[10.97, 0.0, 0.0], [-5.485, 9.5, 0.0], [0.0, 0.0, 25.554]], "sites_fractional": [["W", 0.1135, 0.6496, 0.0535], ["S", 0.7818, 0.3172, 0.9917], ["S", 0.7786, 0.3153, 0.1142], ["W", 0.2821, 0.9841, 0.0525], ["S", 0.9478, 0.649, 0.9913], ["S", 0.9457, 0.6495, 0.1144], ["W", 0.1144, 0.1497, 0.0533], ["S", 0.7812, 0.8164, 0.9911], ["S", 0.781, 0.8156, 0.1144], ["W", 0.2813, 0.4828, 0.053], ["S", 0.9475, 0.1492, 0.9918], ["S", 0.9474, 0.1485, 0.1152], ["W", 0.4476, 0.8163, 0.0526], ["S", 0.1126, 0.4822, 0.9931], ["S", 0.1142, 0.4812, 0.1147], ["W", 0.4485, 0.316, 0.0531], ["S", 0.1145, 0.9841, 0.9915], ["S", 0.1141, 0.9809, 0.1139], ["W", 0.6145, 0.6499, 0.0528], ["S", 0.2819, 0.3157, 0.9921], ["S", 0.2821, 0.3167, 0.1144], ["W", 0.7811, 0.9824, 0.0533], ["S", 0.4473, 0.6492, 0.9911], ["S", 0.4479, 0.6505, 0.1144], ["W", 0.6137, 0.1497, 0.0525], ["S", 0.2798, 0.8155, 0.9915], ["S", 0.2823, 0.818, 0.1137], ["W", 0.7807, 0.483, 0.053], ["S", 0.4482, 0.1508, 0.9907], ["S", 0.4479, 0.1492, 0.1146], ["W", 0.9471, 0.8156, 0.0524], ["S", 0.6144, 0.4829, 0.9912], ["S", 0.6144, 0.4834, 0.1145], ["W", 0.9464, 0.3148, 0.0539], ["S", 0.6148, 0.983, 0.9916], ["S", 0.6138, 0.9831, 0.1143], ["O", 0.9149, 0.3211, 0.2148], ["La", 0.1748, 0.1994, 0.8298], ["Nb", 0.5415, 0.009, 0.4895], ["O", 0.8089, 0.4354, 0.5378], ["O", 0.2939, 0.5979, 0.3705], ["O", 0.6828, 0.2767, 0.6343], ["O", 0.487, 0.8732, 0.3188], ["O", 0.9422, 0.2803, 0.6781], ["O", 0.1202, 0.6589, 0.2166], ["O", 0.7511, 0.6193, 0.7657], ["O", 0.1197, 0.7098, 0.4122], ["La", 0.4193, 0.2981, 0.2864], ["O", 0.9671, 0.3554, 0.7807], ["La", 0.3288, 0.6878, 0.2696], ["O", 0.7343, 0.9711, 0.6677], ["O", 0.3668, 0.9942, 0.4683], ["O", 0.935, 0.7325, 0.2788], ["La", 0.1625, 0.8931, 0.2516], ["La", 0.6813, 0.3341, 0.4032], ["O", 0.1216, 0.9752, 0.3841], ["O", 0.5679, 0.4334, 0.3518], ["O", 0.4468, 0.9825, 0.8783], ["O", 0.8866, 0.5138, 0.355], ["La", 0.1238, 0.5464, 0.6256], ["O", 0.9013, 0.5526, 0.6676], ["La", 0.6441, 0.5203, 0.531], ["O", 0.6432, 0.9667, 0.7749], ["O", 0.9604, 0.9079, 0.6807], ["Nb", 0.1036, 0.5519, 0.3714], ["O", 0.8329, 0.883, 0.5682], ["O", 0.2038, 0.2515, 0.4409], ["O", 0.442, 0.9951, 0.6942], ["Nb", 0.8651, 0.7198, 0.8426], ["O", 0.1289, 0.3254, 0.8986], ["O", 0.2551, 0.4006, 0.7774], ["O", 0.5209, 0.14, 0.5495], ["O", 0.3666, 0.7263, 0.6342], ["O", 0.2859, 0.0711, 0.8129], ["O", 0.1526, 0.794, 0.6727], ["La", 0.6384, 0.9494, 0.8623], ["O", 0.9567, 0.0819, 0.3266], ["Nb", 0.5462, 0.0708, 0.2745], ["O", 0.846, 0.1874, 0.5674], ["O", 0.5572, 0.9096, 0.4328], ["Nb", 0.305, 0.2715, 0.6285], ["O", 0.4087, 0.9303, 0.2287], ["O", 0.1874, 0.1333, 0.2297], ["O", 0.5584, 0.6446, 0.4877], ["O", 0.9831, 0.8237, 0.8962], ["La", 0.9442, 0.3749, 0.8701], ["O", 0.4317, 0.3517, 0.5724], ["O", 0.7277, 0.1973, 0.8735], ["O", 0.4277, 0.7099, 0.8268], ["La", 0.3205, 0.1809, 0.5032], ["La", 0.998, 0.6051, 0.7501], ["O", 0.4281, 0.354, 0.8524], ["O", 0.0191, 0.4243, 0.4255], ["O", 0.4099, 0.3083, 0.6878], ["La", 0.5992, 0.7678, 0.621], ["O", 0.7014, 0.7607, 0.384], ["O", 0.6382, 0.2977, 0.7581], ["La", 0.2172, 0.8552, 0.8616], ["O", 0.1681, 0.5447, 0.715], ["La", 0.7162, 0.9775, 0.3566], ["La", 0.9566, 0.0942, 0.6279], ["O", 0.9232, 0.0672, 0.4287], ["La", 0.205, 0.9838, 0.7252], ["La", 0.7977, 0.8747, 0.7449], ["O", 0.7169, 0.0757, 0.2678], ["La", 0.3509, 0.924, 0.611], ["O", 0.552, 0.9089, 0.5456], ["O", 0.2285, 0.0747, 0.6278], ["O", 0.1334, 0.7557, 0.5659], ["O", 0.8493, 0.6847, 0.4692], ["O", 0.5994, 0.1346, 0.3543], ["O", 0.1042, 0.4802, 0.5374], ["O", 0.0579, 0.1511, 0.7423], ["La", 0.9534, 0.7604, 0.6189], ["O", 0.2171, 0.7909, 0.7777], ["La", 0.66, 0.4655, 0.6915], ["O", 0.7069, 0.1838, 0.4768], ["La", 0.029, 0.2733, 0.4973], ["La", 0.8932, 0.5029, 0.2635], ["Nb", 0.0929, 0.1273, 0.3841], ["O", 0.5211, 0.3606, 0.4599], ["O", 0.9932, 0.836, 0.7908], ["La", 0.7661, 0.8554, 0.4828], ["O", 0.3234, 0.4557, 0.2434], ["La", 0.5024, 0.5461, 0.7999], ["O", 0.2218, 0.2694, 0.3355], ["La", 0.4782, 0.5428, 0.4078], ["La", 0.3958, 0.7753, 0.7316], ["O", 0.0695, 0.4573, 0.3032], ["La", 0.3392, 0.9119, 0.3791], ["La", 0.6981, 0.1517, 0.7142], ["O", 0.5654, 0.6917, 0.7142], ["O", 0.7007, 0.7353, 0.8506], ["O", 0.9078, 0.0445, 0.8497], ["O", 0.6022, 0.2582, 0.2523], ["La", 0.5307, 0.215, 0.8385], ["Nb", 0.7199, 0.2538, 0.5668], ["O", 0.8904, 0.5594, 0.8452], ["O", 0.1898, 0.3435, 0.6509], ["O", 0.1689, 0.6155, 0.8831], ["La", 0.0589, 0.2558, 0.2643], ["O", 0.3537, 0.0602, 0.3055], ["Nb", 0.0898, 0.3407, 0.7314], ["O", 0.6899, 0.6101, 0.6165], ["O", 0.1845, 0.7432, 0.3152], ["O", 0.1448, 0.1951, 0.5533], ["La", 0.0324, 0.6209, 0.4955], ["La", 0.9033, 0.7364, 0.3713], ["H", 0.823, 0.2366, 0.2177], ["H", 0.1203, 0.6326, 0.1807], ["H", 0.3426, 0.4596, 0.2063], ["H", 0.2032, 0.1514, 0.1927], ["H", 0.2227, 0.4045, 0.903], ["H", 0.9215, 0.9863, 0.8751], ["H", 0.3311, 0.6647, 0.8396], ["H", 0.2329, 0.6039, 0.9054]]}, "definitions": "The barrier for holes is the channel's valence edge less the insulator's, and that for electrons is the insulator's conduction edge less the channel's. By our own rule, the glass's valence edge passes over one filled level for every 20 anions, which in oxides usually puts it 0.2 to 0.7 eV under the highest, and with nitrogen can put it further. Its conduction edge passes over up to as many empty levels that are spread over fewer than ten atoms.", "run_times": ["r²SCAN and HSE06 on the channel in our DFT code, 2 runs (3 to 12 atoms): 22 to 28 s each on 16 vCPUs (AMD EPYC, Intel Xeon).", "melt, quench and vibrations of the glass with PET-MAD, 6 runs (92 atoms): 1,123 to 1,785 s each on 4 vCPUs (AMD EPYC, Intel Xeon).", "r²SCAN relaxation of the glass in our DFT code, 6 runs (92 atoms): 192 to 1,268 s each on 16 vCPUs (AMD EPYC, Intel Xeon).", "levels of the glass in our DFT code, once with HSE06 and twice with dielectric-dependent PBE0, 6 runs (92 atoms): 231 to 415 s each on 16 vCPUs (AMD EPYC, Intel Xeon).", "melt and quench of the film with PET-MAD, 16 runs (120 atoms): 794 to 2,094 s each on 4 vCPUs (AMD EPYC, Intel Xeon).", "relaxation of the sheet on the film with PET-MAD and D3, 16 runs (156 atoms): 284 to 570 s each on 4 vCPUs (AMD EPYC, Intel Xeon).", "r²SCAN+rVV10 relaxation of the stack in our DFT code, 16 runs (156 atoms): 83 to 172 s each on 16 vCPUs (AMD EPYC, Intel Xeon)."]}